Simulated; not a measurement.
{"formula": "C16H12BrClO2S", "space_group": "P-1", "property": "electric field gradients and quadrupole couplings", "method": {"name": "r²SCAN+rVV10", "program": "dft", "known_error": "In our tests on 74 crystals, 83 quadrupole couplings of various elements lay typically 10% from the measured ones, and within 25% four times in five, though small ones can be far off."}, "notes": ["The gradients are for atoms at rest. Vzz is the tensor's principal value of largest size. A coupling is the size of eQVzz/h, for the isotope's tabulated quadrupole moment Q (Stone, IAEA, INDC(NDS)-0833, 2021). A site's number counts its element's sites in the structure's order.", "Our tests had no ²H. Where water or a CH₃, NH₃ or NH₄ group turns, a measured coupling is an average, and can be far smaller.", "The remaining notes are on the crystal's structure and ground state.", "In a crystal of molecules, the gap in r²SCAN+rVV10 was typically 35 to 45% narrower than by G₀W₀ in our tests."], "caution": "Some of these results are doubtful; see the notes after them.", "values": {"sites": {"C1": {"Vzz_1e21_V_per_m2": 2.53, "asymmetry": 0.15}, "C2": {"Vzz_1e21_V_per_m2": 1.09, "asymmetry": 0.64}, "C3": {"Vzz_1e21_V_per_m2": -3.31, "asymmetry": 0.91}, "C4": {"Vzz_1e21_V_per_m2": -3.43, "asymmetry": 0.51}, "C5": {"Vzz_1e21_V_per_m2": -2.27, "asymmetry": 0.51}, "C6": {"Vzz_1e21_V_per_m2": 1.99, "asymmetry": 0.53}, "C7": {"Vzz_1e21_V_per_m2": 1.03, "asymmetry": 0.42}, "C8": {"Vzz_1e21_V_per_m2": 2.83, "asymmetry": 0.08}, "C9": {"Vzz_1e21_V_per_m2": -3.8, "asymmetry": 0.31}, "C10": {"Vzz_1e21_V_per_m2": 2.5, "asymmetry": 0.16}, "C11": {"Vzz_1e21_V_per_m2": 1.83, "asymmetry": 0.23}, "C12": {"Vzz_1e21_V_per_m2": 2.53, "asymmetry": 0.18}, "C13": {"Vzz_1e21_V_per_m2": 3.16, "asymmetry": 0.31}, "C14": {"Vzz_1e21_V_per_m2": 1.81, "asymmetry": 0.21}, "C15": {"Vzz_1e21_V_per_m2": -3.32, "asymmetry": 0.84}, "C16": {"Vzz_1e21_V_per_m2": 1.22, "asymmetry": 0.19}, "H1": {"Vzz_1e21_V_per_m2": 2.79, "asymmetry": 0.04, "isotope": "2H", "quadrupole_coupling_size_MHz": 0.193, "highest_NQR_line_MHz": 0.146}, "H2": {"Vzz_1e21_V_per_m2": 2.79, "asymmetry": 0.02, "isotope": "2H", "quadrupole_coupling_size_MHz": 0.193, "highest_NQR_line_MHz": 0.146}, "H3": {"Vzz_1e21_V_per_m2": 2.86, "asymmetry": 0.08, "isotope": "2H", "quadrupole_coupling_size_MHz": 0.198, "highest_NQR_line_MHz": 0.152}, "H4": {"Vzz_1e21_V_per_m2": 2.78, "asymmetry": 0.08, "isotope": "2H", "quadrupole_coupling_size_MHz": 0.192, "highest_NQR_line_MHz": 0.148}, "H5": {"Vzz_1e21_V_per_m2": 2.79, "asymmetry": 0.05, "isotope": "2H", "quadrupole_coupling_size_MHz": 0.193, "highest_NQR_line_MHz": 0.147}, "H6": {"Vzz_1e21_V_per_m2": 2.85, "asymmetry": 0.06, "isotope": "2H", "quadrupole_coupling_size_MHz": 0.197, "highest_NQR_line_MHz": 0.151}, "H7": {"Vzz_1e21_V_per_m2": 2.77, "asymmetry": 0.03, "isotope": "2H", "quadrupole_coupling_size_MHz": 0.191, "highest_NQR_line_MHz": 0.145}, "H8": {"Vzz_1e21_V_per_m2": 2.86, "asymmetry": 0.07, "isotope": "2H", "quadrupole_coupling_size_MHz": 0.198, "highest_NQR_line_MHz": 0.152}, "H9": {"Vzz_1e21_V_per_m2": 2.77, "asymmetry": 0.06, "isotope": "2H", "quadrupole_coupling_size_MHz": 0.191, "highest_NQR_line_MHz": 0.146}, "H10": {"Vzz_1e21_V_per_m2": 2.78, "asymmetry": 0.05, "isotope": "2H", "quadrupole_coupling_size_MHz": 0.192, "highest_NQR_line_MHz": 0.147}, "H11": {"Vzz_1e21_V_per_m2": 2.96, "asymmetry": 0.06, "isotope": "2H", "quadrupole_coupling_size_MHz": 0.204, "highest_NQR_line_MHz": 0.156}, "H12": {"Vzz_1e21_V_per_m2": 2.73, "asymmetry": 0.05, "isotope": "2H", "quadrupole_coupling_size_MHz": 0.189, "highest_NQR_line_MHz": 0.144}, "O1": {"Vzz_1e21_V_per_m2": 14.2, "asymmetry": 0.3, "isotope": "17O", "quadrupole_coupling_size_MHz": 8.78, "highest_NQR_line_MHz": 2.59}, "O2": {"Vzz_1e21_V_per_m2": 16.5, "asymmetry": 0.27, "isotope": "17O", "quadrupole_coupling_size_MHz": 10.2, "highest_NQR_line_MHz": 3.01}, "S": {"Vzz_1e21_V_per_m2": -19.6, "asymmetry": 0.17, "isotope": "33S", "quadrupole_coupling_size_MHz": 32.9, "highest_NQR_line_MHz": 16.5}, "Br": {"Vzz_1e21_V_per_m2": 74.4, "asymmetry": 0.08, "isotope": "79Br", "quadrupole_coupling_size_MHz": 556, "highest_NQR_line_MHz": 278}, "Cl": {"Vzz_1e21_V_per_m2": 35.1, "asymmetry": 0.1, "Vzz_axis": "towards a neighbouring C", "isotope": "35Cl", "quadrupole_coupling_size_MHz": 69.3, "highest_NQR_line_MHz": 34.7}}}, "structure": {"cell": {"a": 6.066, "b": 9.886, "c": 12.494, "alpha": 83.83, "beta": 79.58, "gamma": 86.61}, "sites": [["C", "2i", 0.0065, 0.2258, 0.0017], ["C", "2i", 0.0148, 0.5558, 0.7842], ["C", "2i", 0.0336, 0.3197, 0.0725], ["C", "2i", 0.0414, 0.1515, 0.5692], ["C", "2i", 0.0547, 0.629, 0.5706], ["C", "2i", 0.113, 0.6599, 0.8301], ["C", "2i", 0.1757, 0.2057, 0.9014], ["C", "2i", 0.1671, 0.3238, 0.4251], ["C", "2i", 0.1769, 0.4801, 0.1452], ["C", "2i", 0.1787, 0.7981, 0.423], ["C", "2i", 0.1872, 0.8488, 0.9675], ["C", "2i", 0.2156, 0.2115, 0.4947], ["C", "2i", 0.2271, 0.6862, 0.4941], ["C", "2i", 0.3059, 0.7349, 0.8006], ["C", "2i", 0.3385, 0.8275, 0.8716], ["C", "2i", 0.3484, 0.5782, 0.1477], ["H", "2i", 0.1192, 0.1347, 0.8522], ["H", "2i", 0.2111, 0.3019, 0.8512], ["H", "2i", 0.2217, 0.9235, 0.0191], ["H", "2i", 0.3013, 0.3752, 0.3688], ["H", "2i", 0.2832, 0.6522, 0.2056], ["H", "2i", 0.3113, 0.8451, 0.363], ["H", "2i", 0.3349, 0.165, 0.9235], ["H", "2i", 0.3862, 0.1709, 0.4912], ["H", "2i", 0.3963, 0.6423, 0.4882], ["H", "2i", 0.401, 0.6302, 0.0665], ["H", "2i", 0.4244, 0.7226, 0.7262], ["H", "2i", 0.4964, 0.5268, 0.1746], ["O", "2i", 0.21, 0.4044, 0.0578], ["O", "2i", 0.3665, 0.4695, 0.6495], ["S", "2i", 0.1166, 0.4831, 0.6613], ["Br", "2i", 0.1123, -0.0024, 0.6633], ["Cl", "2i", 0.4193, 0.0796, 0.1621]], "relaxed_in": "r²SCAN+rVV10", "starting_structure": "a measured one from the Crystallography Open Database"}, "ground_state": {"method": "r²SCAN+rVV10", "program": "dft", "energy_above_hull_meV_per_atom": 243, "magnetic_order": "none"}, "notes_on_the_results": {"notes": ["By Löwdin's projections, Cl's p orbital along the axis of Vzz holds 1.28 electrons, and the two across it 1.94 each on average. These counts move charge from anions to cations, so they compare only between sites with like neighbours, and to about 0.03 electron. In our tests such counts followed large changes of a gradient, but not always those of about 10%.", "Where the asymmetry is near 1, Vzz's sign and axis say little."]}, "run_times": {"this_property": ["r²SCAN+rVV10 single point with electric field gradients (66 atoms, 64 k-points): 46 s on 16 vCPUs (Intel Xeon).", "r²SCAN+rVV10 single point (66 atoms, 64 k-points): 96 s on 16 vCPUs (Intel Xeon).", "Together these used 38 vCPU-minutes."]}}